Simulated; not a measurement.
{"material": "PdAs₂ on Si(001)", "family": "metallic compounds on silicon and germanium", "design": {"semiconductor": "Si", "face": "(001)", "contact": "PdAs2"}, "name": "PdAs₂ on Si(001)", "semiconductor": "Si", "semiconductor_face": "(001)", "contact": "PdAs2", "contact_structure": "relaxed from COD 9012346", "contact_space_group": "Pa-3", "spin": "none, so any magnetic order is left out", "terminating_element": null, "segregated_element": null, "method": "Periodic cells of alternating semiconductor and contact, each with two interfaces and its own orientation of the contact, which takes the strain. The learned potential PET-MAD chose each cell's endings and arrangement. Our DFT code then relaxed all but the semiconductor's middle in r²SCAN (PAW, 480 eV). A barrier joins r²SCAN's Fermi level to the bulk's HSE06 band edges through the electrostatic potential in that middle, with spin–orbit coupling in the valence edge. It and the interface energy are means of the cell's two interfaces. The interface energy is against the bulk semiconductor and the strained contact, whose strain energy is the learned potential's, at the chemical potentials given, and against the pure element for any added atoms. A relaxation has settled once its forces are under 0.12 eV/Å and the next step promises under 0.03 eV, or once they are under 0.35 eV/Å and two steps have gained under 0.03 eV.", "check_against_measurements": {"summary": "This method failed its comparison with measurements on such contacts. Against published barriers of 12 compound contacts on Si and Ge, half of them sputtered nitrides and most with one reading, it was 0.30 eV off (root mean square). The difference between two contacts was 0.36 eV off, which is worse than the 0.26 eV of predicting none, and had the right sign in only 7 of 18 pairs that differ by 0.2 eV or more. Three of the nitrides, including the worst miss, had an amorphous layer at the interface, which the calculation lacks, but it fails without them too. SiGe and interface energies are unchecked. So these values are this method's, and aren't known to be a real contact's.", "properties": {}}, "notes": ["with one cell, the barrier is that of the arrangement found, and another search could give a different one", "arsenic's chemical potential is against its layers as r²SCAN relaxed them, which lie much further apart than in grey arsenic", "every interface is clean and at 0 K; the search lets the outer 3 to 4 Å of each crystal mix, which for a reactive metal can take up most or all of the contact, as that may be only 11 Å thick", "the search is short and can miss the lowest arrangement, and the barriers have no image lowering or band bending", "the k-mesh is shifted to leave out the zone's centre, so states at a band's very edge aren't sampled; a negative barrier means that the Fermi level lies in the band, and its size is rough", "VASP supplied the band edges' small steps from the k-mesh to the true extrema, and the spin–orbit shift"], "electron_barrier_eV": 0.64, "hole_barrier_eV": 0.47, "hse06_band_gap_eV": 1.12, "interface_energy_J_per_m2": 0.84, "values_are": "means over the cells", "cells_without_a_result": 0, "barrier_standard_error_eV": 0.14, "barrier_standard_error_is": "from the 0.14 eV by which such a contact's cells usually scatter", "chemical_potentials_against_the_elements_eV": {"Si": 0.0, "Pd": -0.52, "As": -0.26}, "cells": [{"contact_face": "(100)", "contact_strains_percent": [0.9, 0.9], "area_angstrom2": 74.0, "formula": "As31Pd22Si89", "electron_barrier_eV": 0.64, "hole_barrier_eV": 0.47, "interface_energy_J_per_m2": 0.84, "rough_electron_barriers_at_the_semiconductors_upper_and_lower_faces_from_the_field_in_its_middle_eV": [0.72, 0.57], "k_mesh": [4, 4, 1], "largest_force_eV_per_angstrom": 0.026, "relaxation_settled": true, "thickest_mixed_layer_angstrom": 0.0, "contact_atoms": 53, "contact_atoms_over_3.6_angstrom_from_the_semiconductors": 35, "structure_from_the_learned_potential": {"lattice_angstrom": [[3.846, 7.693, 0.0], [-7.693, 3.846, 0.0], [0.699, -4.435, 37.245]], "species": ["Pd", "Pd", "Pd", "Pd", "As", "As", "As", "As", "As", "As", "Pd", "Pd", "As", "Pd", "Pd", "Pd", "Si", "Si", "Si", "Si", "Si", "Si", "Si", "Si", "Si", "Si", "Si", "Si", "Si", "Si", "Si", "Si", "Si", "Si", "Si", "Si", "Si", "Si", "Si", "Si", "Si", "Si", "Si", "Si", "Si", "Si", "Si", "Si", "Si", "Si", "Si", "Si", "Si", "Si", "Si", "Si", "Si", "Si", "Si", "Si", "Si", "Si", "Si", "Si", "Si", "Si", "Si", "Si", "Si", "Si", "Si", "Si", "Si", "Si", "Si", "Si", "Si", "Si", "Si", "Si", "Si", "Si", "Si", "Si", "Si", "Si", "Si", "Si", "Si", "Si", "Si", "Si", "Si", "Si", "Si", "Si", "Si", "Si", "Si", "Si", "Si", "Si", "Si", "Si", "Si", "Pd", "Pd", "Pd", "Pd", "Pd", "As", "As", "As", "As", "As", "As", "As", "As", "Pd", "Pd", "Pd", "Pd", "As", "As", "As", "As", "As", "As", "As", "As", "Pd", "Pd", "Pd", "Pd", "As", "As", "As", "As", "As", "As", "As", "As"], "cartesian_positions_angstrom": [[-2.154, 5.157, -15.78], [-0.158, 8.968, -15.71], [-6.002, 7.083, -15.659], [-4.11, 10.918, -15.661], [-0.735, 3.273, -15.151], [-6.008, 4.652, -15.02], [-0.252, 6.54, -15.064], [-2.552, 9.014, -14.88], [-2.904, 1.572, -13.436], [2.487, 7.332, -13.357], [-2.118, 6.908, -13.162], [-1.97, 3.82, -13.052], [-5.828, 7.442, -13.002], [-5.496, 4.736, -12.637], [0.489, 5.936, -12.707], [-2.333, 9.549, -12.346], [-0.4, 7.979, -11.816], [-3.836, 7.682, -11.694], [-7.461, 3.862, -11.618], [-0.124, 3.767, -11.609], [-3.704, 3.802, -11.469], [0.044, 5.791, -10.293], [-3.815, 9.614, -10.228], [-3.877, 5.807, -10.246], [-0.017, 1.892, -10.206], [-0.065, 9.598, -10.124], [-1.899, 5.795, -8.926], [1.926, 5.791, -8.884], [-1.934, 1.879, -8.839], [-5.777, 5.792, -8.845], [-1.964, 9.615, -8.772], [-1.915, 3.86, -7.536], [1.92, 3.868, -7.497], [1.936, 7.678, -7.47], [-5.772, 3.871, -7.467], [-1.922, 7.668, -7.474], [0.003, 7.686, -6.118], [-3.831, 3.854, -6.135], [-3.851, 7.689, -6.124], [-7.688, 3.849, -6.108], [-0.006, 3.852, -6.136], [0.0, 9.616, -4.76], [-3.846, 5.77, -4.76], [-3.846, 9.616, -4.76], [0.0, 1.923, -4.76], [0.0, 5.77, -4.76], [1.923, 5.77, -3.4], [-1.923, 1.923, -3.4], [-1.923, 5.77, -3.4], [-1.923, 9.616, -3.4], [-5.77, 5.77, -3.4], [1.923, 7.693, -2.04], [-1.923, 3.846, -2.04], [-1.923, 7.693, -2.04], [-5.77, 3.846, -2.04], [-5.77, 7.693, -2.04], [-3.846, 7.693, -0.68], [-7.693, 3.846, -0.68], [0.0, 3.846, -0.68], [0.0, 7.693, -0.68], [-3.846, 3.846, -0.68], [-3.846, 9.616, 0.68], [0.0, 1.923, 0.68], [0.0, 5.77, 0.68], [0.0, 9.616, 0.68], [-3.846, 5.77, 0.68], [-1.923, 5.77, 2.04], [-1.923, 9.616, 2.04], [-5.77, 5.77, 2.04], [1.923, 5.77, 2.04], [-1.923, 1.923, 2.04], [-1.923, 7.693, 3.4], [-5.77, 3.846, 3.4], [-5.77, 7.693, 3.4], [1.923, 7.693, 3.4], [-1.923, 3.846, 3.4], [0.0, 3.846, 4.76], [0.0, 7.693, 4.76], [-3.846, 3.846, 4.76], [-3.846, 7.693, 4.76], [-3.846, 11.539, 4.76], [-0.015, 5.779, 6.123], [0.009, 9.614, 6.136], [-3.852, 5.759, 6.123], [-3.834, 9.62, 6.125], [-0.01, 1.92, 6.122], [1.919, 5.783, 7.458], [-5.782, 5.713, 7.472], [-1.91, 9.589, 7.505], [-1.939, 5.806, 7.502], [-1.914, 1.931, 7.516], [-5.718, 7.668, 8.746], [-1.907, 3.888, 8.852], [1.922, 7.684, 8.87], [-5.799, 3.8, 8.88], [-1.966, 7.697, 8.926], [0.098, 3.884, 10.124], [-3.842, 3.952, 10.206], [-0.005, 7.732, 10.226], [-3.881, 11.337, 10.276], [-3.936, 7.831, 10.283], [0.0, 1.883, 11.436], [-3.795, 2.078, 11.584], [0.818, 5.628, 11.595], [-3.975, 5.862, 11.611], [-4.353, 9.57, 11.891], [-5.892, 7.295, 12.336], [-0.196, 7.559, 12.643], [-5.805, 4.615, 12.669], [-1.9, 2.082, 12.98], [-1.904, 9.675, 13.02], [-2.227, 6.216, 13.244], [3.377, 7.79, 13.282], [-0.68, 4.253, 13.322], [-4.841, 8.356, 14.636], [0.463, 7.007, 14.979], [-5.251, 5.035, 14.971], [-2.918, 2.641, 15.102], [-3.317, 6.491, 15.55], [0.444, 4.581, 15.572], [-5.306, 2.616, 15.608], [-1.414, 0.717, 15.604], [-3.9, 10.186, 16.1], [-1.952, 4.51, 16.327], [-1.373, 7.896, 16.297], [0.566, 2.141, 16.214], [0.932, 5.452, 17.883], [-4.843, 3.533, 17.922], [-4.244, 6.925, 17.854], [-2.359, 1.183, 17.924], [-6.243, 5.526, 18.552], [-0.481, 7.439, 18.613], [-4.326, 9.354, 18.494], [-2.406, 3.611, 18.654], [-1.892, 9.427, 19.279], [0.034, 3.667, 19.255], [-0.526, 0.247, 19.184], [-2.483, 6.044, 19.295], [0.408, 6.992, 20.961], [-5.359, 5.055, 20.878], [-4.756, 8.483, 20.822], [-2.859, 2.733, 21.061]]}, "structure_relaxed_in_r2scan": {"lattice_angstrom": [[3.846, 7.693, 0.0], [-7.693, 3.846, 0.0], [0.607, -4.404, 37.156]], "species": ["Pd", "Pd", "Pd", "Pd", "As", "As", "As", "As", "As", "As", "Pd", "Pd", "As", "Pd", "Pd", "Pd", "Si", "Si", "Si", "Si", "Si", "Si", "Si", "Si", "Si", "Si", "Si", "Si", "Si", "Si", "Si", "Si", "Si", "Si", "Si", "Si", "Si", "Si", "Si", "Si", "Si", "Si", "Si", "Si", "Si", "Si", "Si", "Si", "Si", "Si", "Si", "Si", "Si", "Si", "Si", "Si", "Si", "Si", "Si", "Si", "Si", "Si", "Si", "Si", "Si", "Si", "Si", "Si", "Si", "Si", "Si", "Si", "Si", "Si", "Si", "Si", "Si", "Si", "Si", "Si", "Si", "Si", "Si", "Si", "Si", "Si", "Si", "Si", "Si", "Si", "Si", "Si", "Si", "Si", "Si", "Si", "Si", "Si", "Si", "Si", "Si", "Si", "Si", "Si", "Si", "Pd", "Pd", "Pd", "Pd", "Pd", "As", "As", "As", "As", "As", "As", "As", "As", "Pd", "Pd", "Pd", "Pd", "As", "As", "As", "As", "As", "As", "As", "As", "Pd", "Pd", "Pd", "Pd", "As", "As", "As", "As", "As", "As", "As", "As"], "cartesian_positions_angstrom": [[-2.112, 5.15, -15.722], [-0.129, 8.957, -15.648], [-5.974, 7.06, -15.618], [-4.087, 10.902, -15.612], [-0.715, 3.235, -15.108], [-5.978, 4.648, -14.964], [-0.205, 6.538, -15.051], [-2.519, 9.011, -14.826], [-2.931, 1.545, -13.368], [2.507, 7.35, -13.329], [-2.137, 6.86, -13.091], [-1.954, 3.821, -13.033], [-5.796, 7.485, -13.007], [-5.421, 4.83, -12.589], [0.509, 5.905, -12.718], [-2.304, 9.537, -12.341], [-0.419, 7.905, -11.728], [-3.839, 7.696, -11.66], [-7.408, 3.87, -11.608], [-0.12, 3.781, -11.577], [-3.691, 3.758, -11.462], [0.03, 5.793, -10.275], [-3.821, 9.632, -10.229], [-3.908, 5.785, -10.253], [-0.019, 1.893, -10.204], [-0.077, 9.58, -10.108], [-1.926, 5.778, -8.934], [1.916, 5.796, -8.88], [-1.935, 1.873, -8.832], [-5.792, 5.791, -8.832], [-1.978, 9.622, -8.759], [-1.926, 3.856, -7.536], [1.914, 3.872, -7.497], [1.935, 7.673, -7.461], [-5.78, 3.874, -7.451], [-1.937, 7.659, -7.48], [-0.007, 7.683, -6.123], [-3.832, 3.852, -6.13], [-3.86, 7.686, -6.122], [-7.694, 3.851, -6.099], [-0.014, 3.854, -6.138], [0.0, 9.616, -4.76], [-3.846, 5.77, -4.76], [-3.846, 9.616, -4.76], [0.0, 1.923, -4.76], [0.0, 5.77, -4.76], [1.923, 5.77, -3.4], [-1.923, 1.923, -3.4], [-1.923, 5.77, -3.4], [-1.923, 9.616, -3.4], [-5.77, 5.77, -3.4], [1.923, 7.693, -2.04], [-1.923, 3.846, -2.04], [-1.923, 7.693, -2.04], [-5.77, 3.846, -2.04], [-5.77, 7.693, -2.04], [-3.846, 7.693, -0.68], [-7.693, 3.846, -0.68], [0.0, 3.846, -0.68], [0.0, 7.693, -0.68], [-3.846, 3.846, -0.68], [-3.846, 9.616, 0.68], [0.0, 1.923, 0.68], [0.0, 5.77, 0.68], [0.0, 9.616, 0.68], [-3.846, 5.77, 0.68], [-1.923, 5.77, 2.04], [-1.923, 9.616, 2.04], [-5.77, 5.77, 2.04], [1.923, 5.77, 2.04], [-1.923, 1.923, 2.04], [-1.923, 7.693, 3.4], [-5.77, 3.846, 3.4], [-5.77, 7.693, 3.4], [1.923, 7.693, 3.4], [-1.923, 3.846, 3.4], [0.0, 3.846, 4.76], [0.0, 7.693, 4.76], [-3.846, 3.846, 4.76], [-3.846, 7.693, 4.76], [-3.846, 11.539, 4.76], [-0.003, 5.782, 6.125], [0.021, 9.612, 6.129], [-3.838, 5.758, 6.113], [-3.821, 9.623, 6.124], [0.002, 1.918, 6.121], [1.938, 5.79, 7.46], [-5.759, 5.716, 7.462], [-1.89, 9.59, 7.5], [-1.931, 5.808, 7.494], [-1.903, 1.929, 7.508], [-5.689, 7.668, 8.736], [-1.891, 3.89, 8.838], [1.954, 7.695, 8.88], [-5.757, 3.799, 8.877], [-1.95, 7.701, 8.922], [0.114, 3.887, 10.08], [-3.802, 3.95, 10.215], [0.018, 7.725, 10.213], [-3.828, 11.377, 10.273], [-3.918, 7.82, 10.274], [0.051, 1.949, 11.437], [-3.794, 2.043, 11.578], [0.829, 5.595, 11.558], [-4.024, 5.863, 11.613], [-4.343, 9.6, 11.86], [-5.78, 7.303, 12.524], [-0.223, 7.534, 12.634], [-5.901, 4.589, 12.675], [-1.846, 2.181, 12.913], [-1.923, 9.615, 13.006], [-2.298, 6.247, 13.276], [3.252, 7.799, 13.297], [-0.662, 4.38, 13.293], [-4.879, 8.342, 14.702], [0.43, 6.997, 14.978], [-5.309, 5.036, 14.959], [-2.936, 2.657, 15.044], [-3.359, 6.494, 15.564], [0.406, 4.59, 15.588], [-5.333, 2.605, 15.572], [-1.472, 0.715, 15.635], [-3.93, 10.196, 16.106], [-1.999, 4.498, 16.314], [-1.388, 7.88, 16.299], [0.515, 2.14, 16.188], [0.879, 5.47, 17.891], [-4.888, 3.53, 17.884], [-4.283, 6.938, 17.839], [-2.391, 1.181, 17.942], [-6.28, 5.539, 18.495], [-0.522, 7.44, 18.632], [-4.367, 9.365, 18.47], [-2.459, 3.605, 18.637], [-1.939, 9.433, 19.244], [-0.015, 3.653, 19.228], [-0.547, 0.242, 19.171], [-2.53, 6.037, 19.277], [0.363, 7.012, 20.974], [-5.42, 5.079, 20.824], [-4.828, 8.493, 20.776], [-2.903, 2.75, 21.06]]}}], "notes_on_the_results": {"notes": ["the chemical potentials given are in the middle of the range that the two crystals allow; the search could add or remove atoms at those, as if from a reservoir, and the interface energy includes what that gained; had the two crystals been their only source, with pure elements left over, the same cells would give about 1.2 J/m², or less if those elements reacted in turn"]}, "run_times": ["structure search with the learned potential PET-MAD (142 atoms): 701 s on 16 vCPUs (AMD EPYC).", "r²SCAN relaxation in our DFT code (142 atoms): 147 s on 16 vCPUs (AMD EPYC).", "r²SCAN single point in our DFT code (142 atoms): 555 s on 16 vCPUs (AMD EPYC)."]}